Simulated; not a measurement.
{"formula": "Ba2Pt2GaSn3", "space_group": "Cm", "property": "orbital make-up of the electronic states", "method": {"name": "r²SCAN, with Löwdin's projections of the states", "program": "our DFT code", "known_error": "In our tests on 61 crystals, our DFT code and VASP agreed within 0.05 eV on a centre and 1 point on a share nine times in ten, but another choice of orbitals often changes a share by 10 to 60% of itself, and typically moves a centre by 0.1 eV, or by 0.3 for an early metal's d and 0.7 for a metal's p."}, "notes": ["Our DFT code projects the states on free atoms' orbitals, made orthogonal by Löwdin's method, and our own script averages over energy, so counts and shares are approximate.", "A shell's centre is the mean energy of the middle 80% of its filled states, over all its element's atoms, and its marks are the means around their 10% and 90% points. Its count includes its share of the bonds, so a formally empty shell has one too.", "Energies are from the Fermi level, and states are counted down to −12 eV, or −17 for Ba 5p, Ga 4s, Ga 4p, Sn 5s and Sn 5p. A shell may have gaps between its marks, so its centre is a mean and needn't be a level. Weight in a distant band can pull a mark far out, and the centre too.", "Densities of states are of both spins, and are converged to about 5%, except beside narrow peaks and in dips. Those at the Fermi level are averaged over about 0.1 eV, so beside a steep edge they take in its tail.", "The rest of the states lies in shells that aren't named, such as most elements' outer s, or in no orbital, as between the atoms. Most metals' empty p shells aren't projected on, so their neighbours' counts and shares take in part of that weight.", "The empty d shell of Ba is projected on for the shares, and not for the counts.", "The d shell of Ba is wide enough to take in part of the neighbours' states, so its weight at the Fermi level can be too high.", "These states are calculated without spin–orbit coupling, which would split Ba 5p, Pt 5d and Sn 5p."], "values": {"filled_shells": {"Ba 5p": {"electrons_per_atom": 6.0, "centre_eV": -14.0, "lower_mark_eV": -14.3, "upper_mark_eV": -13.6}, "Pt 5d": {"electrons_per_atom": 9.1, "centre_eV": -3.5, "lower_mark_eV": -5.1, "upper_mark_eV": -2.0}, "Ga 4s": {"electrons_per_atom": 1.4, "centre_eV": -6.14, "lower_mark_eV": -9.1, "upper_mark_eV": -1.5}, "Ga 4p": {"electrons_per_atom": 2.4, "centre_eV": -2.94, "lower_mark_eV": -8.3, "upper_mark_eV": -0.5}, "Sn 5s": {"electrons_per_atom": 1.5, "centre_eV": -7.3, "lower_mark_eV": -9.8, "upper_mark_eV": -2.3}, "Sn 5p": {"electrons_per_atom": 3.0, "centre_eV": -2.91, "lower_mark_eV": -7.1, "upper_mark_eV": -0.6}}, "states_at_the_fermi_level_per_eV_per_atom": 0.38, "mean_states_per_eV_per_atom_in_ranges_from_the_fermi_level": {"−1.5 to 0 eV": 0.49, "−0.3 to 0 eV": 0.38, "0 to 0.3 eV": 0.38, "0 to 1.5 eV": 0.36}, "shares_at_the_fermi_level_percent": {"Sn 5p": 37, "Ba 5d": 23, "Pt 5d": 14, "Ga 4p": 13, "Sn 5s": 4, "Ga 4s": 2, "the rest": 7}, "states_at_the_fermi_level_per_eV_per_atom_of_its_element": {"Ba 5d": 0.34, "Pt 5d": 0.22, "Ga 4s": 0.073, "Ga 4p": 0.39, "Sn 5s": 0.04, "Sn 5p": 0.37}}, "structure": {"cell": {"a": 12.766, "b": 4.385, "c": 7.606, "beta": 90.57}, "sites": [["Ba", "2a", 0, 0, 0], ["Ba", "2a", 0.1088, 0, 0.511], ["Pt", "2a", 0.2662, 0, 0.9826], ["Pt", "2a", 0.8291, 0, 0.4973], ["Ga", "2a", 0.7343, 0, 0.8005], ["Sn", "2a", 0.3811, 0, 0.2949], ["Sn", "2a", 0.3907, 0, 0.6939], ["Sn", "2a", 0.7105, 0, 0.1846]], "relaxed_in": "r²SCAN", "starting_structure": "a calculated one from the Open Quantum Materials Database"}, "ground_state": {"method": "r²SCAN", "program": "our DFT code", "energy_above_hull_meV_per_atom": 17, "magnetic_order": "none"}, "notes_on_the_results": {"notes": ["Within 1.5 eV of the Fermi level the density of states, per eV and atom and averaged over about 0.1 eV, is highest (0.61) at −0.70 eV. Within 1.5 eV of the Fermi level it is lowest (0.28) at +1.20 eV."]}, "run_times": {"this_property": ["Our DFT code, r²SCAN single point with density of states, 2 runs (8 atoms, 405 k-points, 2,304-point k-mesh for the density of states): 95 s to 2.0 min each on 16 vCPUs (AMD EPYC).", "Of these, the runs added for the analysis of the shells (methods run: r²SCAN) used 25 vCPU-minutes.", "Of these, the runs added for the analysis of the Fermi level (methods run: r²SCAN) used 32 vCPU-minutes.", "A calculation may also rest on runs that weren't added for it."]}}